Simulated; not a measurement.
{"formula": "CsLiTiF6", "space_group": "Pbcn", "property": "effective masses", "method": {"name": "r²SCAN without spin–orbit coupling or phonons, as the bare bands' conductivity masses, averaged over each edge's carriers at 300 K", "program": "The DFT code and BoltzTraP2 26.3.1"}, "notes": ["A carrier's mass is the harmonic mean over directions.", "The distance to the next band is the least at one k-point, among the states within 0.1 eV of the edge.", "A density-of-states mass gives the effective density of states at 300 K, and can lie under the conductivity mass where a band isn't parabolic.", "Values are capped at 50 mₑ. A heavier mass is only rough, and the interpolation's noise can make it far too light.", "Coordinates of k are in the reciprocal axes of the conventional cell.", "The remaining notes are on the crystal's structure and ground state.", "The gap of a halide in r²SCAN is typically 25 to 35% too narrow, by our tests."], "caution": "Some of these results are doubtful; see the notes after them.", "values": {"electron_mass_mₑ": "over 50", "electron_masses_by_direction_mₑ": {"along b": "over 50", "along c": "over 50", "along a": "over 50"}, "electron_density_of_states_mass_mₑ": 42, "effective_density_of_conduction_states_at_300_K_per_cm3": 6.7e+21, "conduction_bottom_at": "Γ", "distance_to_the_next_conduction_band_eV": 0.0, "hole_mass_mₑ": 35, "hole_masses_by_direction_mₑ": {"along c": 24, "along a": 36, "along b": "over 50"}, "hole_density_of_states_mass_mₑ": 22, "effective_density_of_valence_states_at_300_K_per_cm3": 2.7e+21, "valence_top_at": "zone-boundary point k = (0.5, 0.5, 0)", "distance_to_the_next_valence_band_eV": 0.0}, "structure": {"cell": {"a": 9.207, "b": 11.963, "c": 10.184}, "sites": [["Cs", "4c", 0, 0.1263, 0.25], ["Cs", "4c", 0, 0.696, 0.25], ["Li", "8d", 0.1818, 0.388, 0.0746], ["Ti", "8d", 0.2242, 0.3926, 0.4301], ["F", "8d", 0.0207, 0.3728, 0.4376], ["F", "8d", 0.0764, 0.0984, 0.9197], ["F", "8d", 0.206, 0.4578, 0.8832], ["F", "8d", 0.2177, 0.3427, 0.2551], ["F", "8d", 0.2237, 0.4517, 0.6021], ["F", "8d", 0.2427, 0.248, 0.5005]], "relaxed_in": "r²SCAN", "starting_structure": "a measured one from the Crystallography Open Database"}, "ground_state": {"method": "r²SCAN", "program": "dft", "energy_above_hull_meV_per_atom": 0, "magnetic_order": "none"}, "notes_on_the_results": {"notes": ["The conduction band comes within 0.02 eV of its bottom at a point near k = (0.39, 0, 0) too.", "Electrons, whose edge lies at Γ: 82 mₑ along b, 180 along c and 290 along a, with a harmonic mean of 140. Their band comes within 0.02 eV of that edge at a point near k = (0.39, 0, 0), where the gap counts as direct. Their density-of-states mass, with all bands and valleys, is 41.5 mₑ. At the edge's own wavevector, the next band lies 0.01 eV higher. Among the states within 0.1 eV of the edge, that vertical distance falls to zero.", "The valence band comes within 0.02 eV of its top at a point near k = (0.39, 0, 0) too.", "Holes, whose edge lies at the zone-boundary point k = (0.5, 0.5, 0): 24.5 mₑ along c, 35.9 along a and 57 along b, with a harmonic mean of 34.8. Their band comes within 0.02 eV of that edge at a point near k = (0.39, 0, 0), where the gap counts as direct. Their density-of-states mass, with all bands and valleys, is 22.4 mₑ. Two bands meet at the edge, to within 5 meV.", "The interpolation failed our checks on a uniform k-mesh of 54 points, so these masses are from one of 144, with any finer points near the band edges.", "A check of the slopes at some points suggests that the interpolation makes the electrons about 10% too heavy."], "on_the_method": {"known_error": "We have no test on bands as narrow as its electrons' and holes', whose masses depend strongly on the functional, and whose real carriers often hop as small polarons."}}, "run_times": {"this_property": ["r²SCAN single point with band energies, 14 runs (72 atoms, 12 k-points): from 37 s (bands at 35 k-points) to 4.7 min (bands at 160 k-points) on 16 vCPUs, summing to 29 min.", "BoltzTraP2, band interpolation and Boltzmann transport, 2 runs (72 atoms, 62 bands): 9 s (92 irreducible k-points) and 11 s (287 irreducible k-points) on 4 vCPUs (AMD EPYC).", "Together these used 7.8 vCPU-hours."]}}